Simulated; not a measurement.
{"formula": "NbTe4I", "space_group": "P2_1/c", "property": "electric field gradients and quadrupole couplings", "method": {"name": "r²SCAN+rVV10", "program": "dft", "known_error": "In our tests on 74 crystals, 83 quadrupole couplings of various elements lay typically 10% from the measured ones, and within 25% four times in five, though small ones can be far off."}, "notes": ["The gradients are for atoms at rest. Vzz is the tensor's principal value of largest size. A coupling is the size of eQVzz/h, for the isotope's tabulated quadrupole moment Q (Stone, IAEA, INDC(NDS)-0833, 2021). A site's number counts its element's sites in the structure's order.", "Spin–orbit coupling is left out, which can move the gradients at and beside Te and I. In our tests it moved some heavy elements' by next to nothing, and Bi's in Bi₂Se₃ by over half."], "caution": "Some of these results are doubtful; see the notes after them.", "values": {"sites": {"Nb1": {"Vzz_1e21_V_per_m2": -4.71, "asymmetry": 0.83, "isotope": "93Nb", "quadrupole_coupling_size_MHz": 36.5, "highest_NQR_line_MHz": 5.73}, "Nb2": {"Vzz_1e21_V_per_m2": 4.59, "asymmetry": 0.98, "isotope": "93Nb", "quadrupole_coupling_size_MHz": 35.5, "highest_NQR_line_MHz": 5.43}, "Te1": {"Vzz_1e21_V_per_m2": 31.3, "asymmetry": 0.79}, "Te2": {"Vzz_1e21_V_per_m2": 60.3, "asymmetry": 0.3}, "Te3": {"Vzz_1e21_V_per_m2": 26.1, "asymmetry": 0.77}, "Te4": {"Vzz_1e21_V_per_m2": 62.7, "asymmetry": 0.08}, "Te5": {"Vzz_1e21_V_per_m2": 59.0, "asymmetry": 0.18}, "Te6": {"Vzz_1e21_V_per_m2": 28.5, "asymmetry": 0.76}, "Te7": {"Vzz_1e21_V_per_m2": 33.0, "asymmetry": 0.58}, "Te8": {"Vzz_1e21_V_per_m2": 57.6, "asymmetry": 0.52}, "I1": {"Vzz_1e21_V_per_m2": -22.9, "asymmetry": 0.6, "Vzz_axis": "at 89° to its shortest bond (to Te)", "isotope": "127I", "quadrupole_coupling_size_MHz": 381, "highest_NQR_line_MHz": 108}, "I2": {"Vzz_1e21_V_per_m2": -25.4, "asymmetry": 0.42, "Vzz_axis": "at 89° to its shortest bond (to Te)", "isotope": "127I", "quadrupole_coupling_size_MHz": 423, "highest_NQR_line_MHz": 123}}}, "structure": {"cell": {"a": 7.77, "b": 15.589, "c": 13.456, "beta": 100.23}, "sites": [["Nb", "4e", 0.2423, 0.2429, 0.2449], ["Nb", "4e", 0.246, 0.2488, 0.996], ["Te", "4e", 0.0016, 0.1635, 0.8339], ["Te", "4e", 0.0032, 0.1566, 0.3585], ["Te", "4e", 0.0475, 0.7097, 0.4124], ["Te", "4e", 0.2305, 0.0957, 0.1136], ["Te", "4e", 0.2622, 0.1065, 0.6254], ["Te", "4e", 0.4624, 0.7219, 0.8477], ["Te", "4e", 0.4835, 0.1545, 0.3892], ["Te", "4e", 0.4891, 0.1649, 0.8996], ["I", "4e", 0.1476, 0.535, 0.8894], ["I", "4e", 0.3589, 0.5306, 0.3578]], "relaxed_in": "r²SCAN+rVV10", "starting_structure": "a calculated one from the Materials Project"}, "ground_state": {"method": "r²SCAN+rVV10", "program": "dft", "energy_above_hull_meV_per_atom": 0, "magnetic_order": "none"}, "notes_on_the_results": {"notes": ["By Löwdin's projections, I1's p orbital along the axis of Vzz holds 1.90 electrons, and the two across it 1.74 each on average; I2's p orbital along the axis of Vzz holds 1.91 electrons, and the two across it 1.73 each on average. These counts move charge from anions to cations, so they compare only between sites with like neighbours, and to about 0.03 electron. In our tests an imbalance of under 0.2 electron followed the gradient poorly.", "Where the asymmetry is near 1, Vzz's sign and axis say little.", "The remaining notes are on the crystal's structure and ground state.", "The ground state's band edges weren't searched for again with spin–orbit coupling, so its gap with that may be too wide.", "In r²SCAN+rVV10, a gap as narrow as this crystal's is often half the real one, or less."]}, "run_times": {"this_property": ["r²SCAN+rVV10 single point with electric field gradients (48 atoms, 36 k-points): 54 s on 16 vCPUs (AMD EPYC).", "r²SCAN+rVV10 single point (48 atoms, 36 k-points): 2.2 min on 16 vCPUs (AMD EPYC).", "Together these used 49 vCPU-minutes."]}}